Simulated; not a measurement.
{"material": "amorphous Si₀.₈Hf₀.₂O₂ on Si", "family": "amorphous insulators on silicon, germanium and other cubic channels", "design": {"channel": "Si", "host": "Si", "guest": "Hf", "share": 0.2, "nitrogen": 0}, "what": "band alignment of amorphous Si₀.₈Hf₀.₂O₂ and Si(001), as the mean of 10 stacks", "method": "A stack is periodic, with two abrupt interfaces on Si(001), and has no native oxide, interlayer, hydrogen or fixed charge. The insulator has just enough extra anions to take the electrons of the faces' cut bonds. The insulator was melted and quenched between the faces by the learned potential PET-MAD, with every mass set to 25 u, under restraints that keep the channel whole, its back bonds free of anions, the anions apart and the film unpolarised. Then r²SCAN relaxed it for up to about eight steps at one k-point, with the channel's inner planes held, and lined up the two sides by the potentials at their atoms. The insulator's edges are medians over 6 cells of the glass alone, which PET-MAD quenched and r²SCAN relaxed. They are from PBE0 with 1/ε∞ of exact exchange, in one snapshot of PET-MAD's zero-point and 300 K vibrations. The channel's edges are HSE06's at r²SCAN's lattice, with the valence edge raised as spin–orbit coupling raises r²SCAN's. The code is our DFT code, but for the channel's lattice and spin–orbit shift and the glass's ε∞, which are VASP's. The optical permittivity is from r²SCAN in VASP.", "check_against_measurements": {"summary": "This method failed its check, against internal photoemission from one group on 12 channels and photoemission from seven groups on silicon. Between channels, a change in the insulator's conduction edge over the channel's valence edge was 0.68 eV off (root mean square), where 0.5 was allowed and predicting no change gives 0.70. A change of insulator was 0.69 eV off for electrons, against 0.64, and 0.87 for holes, against 0.92. Without silica, both were about twice as far off as predicting no change. Against internal photoemission, the conduction edges of insulators other than silica lay 0.5 eV too low on silicon, on average, and 0.5 eV too high on germanium. Barriers for holes were 0.7 eV too high on average, and Al₂O₃'s and HfO₂'s on silicon 0.9 to 2.3 eV too high. Nine of the alloy channels weren't compared, SiGe among them. The channel's gap, which the barrier for electrons subtracts, is unchecked, as are the density, the permittivity and the bonds.", "properties": {}}, "caveats": ["The potential feels no long-range field, and it sets where the ions near the interface end up, and so the interface's dipole. Melting eight pairs again in r²SCAN moved their mean barriers by up to 0.7 eV, and the standard errors leave that out.", "A stack has a gap if r²SCAN gives it over 0.3 eV at its one k-point. The others are averaged in, and the mean is unsound if they are the majority.", "By our own rule, a cell is partly crystallised if its cations' strongest Bragg peak is over half a perfect crystal's. Glassy ones have 0.15 to 0.4 of it, and some lie between.", "The hybrid's gaps of these glasses can miss those of real films by about 2 eV either way. Silica's is 9.9 eV against a measured 8.9 (Afanas'ev and Stesmans, 2000)."], "against_photoemission": "This very pair wasn't compared. In the check's Si₀.₆Hf₀.₄O₂ on Si, the insulator's conduction edge over the channel's valence edge is 0.28 eV above one group's measured value, and the barrier for holes is 1.22 eV above one group's measured value. In the check's SiO₂ on Si, the insulator's conduction edge over the channel's valence edge is 0.11 eV below the median of 3 series of measurements (whose values span 0.2 eV), and the barrier for holes is 1.13 eV above the median of 5 series of measurements (whose values span 0.5 eV). This design may miss by another amount.", "percent_of_stacks_with_a_gap": 100.0, "channel_gap_ev": 1.117, "values": {"electron_barrier_ev": 2.682, "hole_barrier_ev": 5.157, "insulator_gap_ev": 8.956, "density_g_cm3": 3.265, "optical_permittivity": 2.344}, "standard_errors_of_sampling": {"electron_barrier_ev": 0.241, "hole_barrier_ev": 0.13, "insulator_gap_ev": 0.178, "density_g_cm3": 0.031, "optical_permittivity": 0.02}, "standard_deviation_between_stacks_ev": 0.386, "with_the_glass_edges_from": {"r2scan": {"electron_barrier_ev": 1.707, "hole_barrier_ev": 2.94}, "hse06": {"electron_barrier_ev": 1.969, "hole_barrier_ev": 3.762}, "dielectric_dependent_pbe0_at_rest": {"electron_barrier_ev": 2.78, "hole_barrier_ev": 5.346}}, "partly_crystallised_but_counted_with_the_rest": {"stacks": "0 of 10", "cells_of_the_glass": "0 of 6"}, "definitions": "The barrier for holes is the channel's valence edge less the insulator's, and that for electrons is the insulator's conduction edge less the channel's. By our own rule, the glass's valence edge passes over one filled level for every 20 anions, which in oxides usually puts it 0.2 to 0.7 eV under the highest, and with nitrogen can put it further. Its conduction edge passes over up to as many empty levels that are spread over fewer than ten atoms.", "run_times": ["r²SCAN and HSE06 on the channel's crystal in our DFT code (8 atoms): 26 s on 16 vCPUs (Intel Xeon).", "melt, quench and vibrations of the glass with PET-MAD, 6 runs (105 atoms): 878 to 936 s each on 4 vCPUs (Intel Xeon).", "r²SCAN relaxation of the glass in our DFT code, 6 runs (105 atoms): 92 to 231 s each on 16 vCPUs (AMD EPYC, Intel Xeon).", "levels of the glass in our DFT code, once with HSE06 and twice with dielectric-dependent PBE0, 6 runs (105 atoms): 227 to 608 s each on 16 vCPUs (AMD EPYC, Intel Xeon).", "melt and quench of the insulator on the channel with PET-MAD, 10 runs (224 atoms): 897 to 1,647 s each on 16 vCPUs (AMD EPYC).", "r²SCAN relaxation of the stack in our DFT code, 10 runs (224 atoms): 97 to 243 s each on 16 vCPUs (AMD EPYC, Intel Xeon)."]}